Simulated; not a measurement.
{"formula": "LiRu2O4", "space_group": "Pnma", "property": "orbital make-up of the electronic states", "method": {"name": "r²SCAN, with Löwdin's projections of the states", "program": "our DFT code", "known_error": "In our tests on 61 crystals, our DFT code and VASP agreed within 0.05 eV on a centre and 1 point on a share nine times in ten, but another choice of orbitals often changes a share by 10 to 60% of itself, and typically moves a centre by 0.1 eV, or by 0.3 for an early metal's d and 0.7 for a metal's p."}, "notes": ["Our DFT code projects the states on free atoms' orbitals, made orthogonal by Löwdin's method, and our own script averages over energy, so counts and shares are approximate.", "A shell's centre is the mean energy of the middle 80% of its filled states, over all its element's atoms, and its marks are the means around their 10% and 90% points. Its count includes its share of the bonds, so a formally empty shell has one too.", "What a shell has below the lowest energy that is counted, as in the 2s bands of N, O and F, is left out, so its count can be short.", "Energies are from the Fermi level, and states are counted down to −12 eV. A shell may have gaps between its marks, so its centre is a mean and needn't be a level. Weight in a distant band can pull a mark far out, and the centre too.", "Densities of states are of both spins, and are converged to about 5%, except beside narrow peaks and in dips. Those at the Fermi level are averaged over about 0.1 eV, so beside a steep edge they take in its tail.", "The rest of the states lies in shells that aren't named, such as most elements' outer s, or in no orbital, as between the atoms. Most metals' empty p shells aren't projected on, so their neighbours' counts and shares take in part of that weight.", "The remaining notes are on the crystal's structure and ground state.", "Without a U, r²SCAN can turn an insulating oxide or halide with moments into a metal.", "r²SCAN can give a metal moments that are too large, or that the real one lacks, and can choose the wrong order."], "caution": "The crystal's structure or ground state is in some doubt; see the notes after the results.", "values": {"filled_shells": {"Ru 4d": {"electrons_per_atom": 6.2, "centre_eV": -3.31, "lower_mark_eV": -7.5, "upper_mark_eV": -0.4}, "O 2p": {"electrons_per_atom": 4.9, "centre_eV": -5.25, "lower_mark_eV": -7.6, "upper_mark_eV": -2.2}}, "states_at_the_fermi_level_per_eV_per_atom": 0.33, "mean_states_per_eV_per_atom_in_ranges_from_the_fermi_level": {"−1.5 to 0 eV": 0.6, "−0.3 to 0 eV": 0.51, "0 to 0.3 eV": 0.29, "0 to 1.5 eV": 0.29}, "shares_at_the_fermi_level_percent": {"Ru 4d": 69, "O 2p": 29, "the rest": 3}, "states_at_the_fermi_level_per_eV_per_atom_of_its_element": {"Ru 4d": 0.79, "O 2p": 0.16}}, "structure": {"cell": {"a": 9.257, "b": 2.752, "c": 11.114}, "sites": [["Li", "4c", 0.2508, 0.25, 0.1061], ["Ru", "4c", 0.0602, 0.25, 0.3812], ["Ru", "4c", 0.0836, 0.25, 0.8931], ["O", "4c", 0.0931, 0.25, 0.5633], ["O", "4c", 0.2913, 0.25, 0.8401], ["O", "4c", 0.3828, 0.25, 0.5296], ["O", "4c", 0.4736, 0.25, 0.277]], "relaxed_in": "r²SCAN", "starting_structure": "a calculated one from the Materials Project"}, "ground_state": {"method": "r²SCAN", "program": "our DFT code", "energy_above_hull_meV_per_atom": 74, "magnetic_order": "antiferromagnetic", "kind_of_order_is_decided_in_this_method": false}, "notes_on_the_results": {"notes": ["Within 1.5 eV of the Fermi level the density of states, per eV and atom and averaged over about 0.1 eV, is highest (0.86) at −0.40 eV. It stays above half of that from −0.97 to −0.08 eV. Unaveraged, it is under 0.002, as in a gap or a very light band, from about +1.17 to +1.42 eV.", "The remaining notes are on the crystal's structure and ground state.", "Another structure of this formula, one built by analogy with a form of LiFe₂O₄, in space group P6_3mc, lies 46 meV per atom below the crystal.", "The magnetic order is undecided, since the lowest states are too close to rank with confidence.", "The ground state leaves out spin–orbit coupling, which is strong on Ru, and can change or remove the moments, and with them the order and any gap."]}, "run_times": {"this_property": ["Our DFT code, r²SCAN single point with density of states (28 atoms, 208 k-points, 1,008-point k-mesh for the density of states, spin-polarised): 5.8 min on 16 vCPUs (AMD EPYC)."]}}